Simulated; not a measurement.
{"series": "Sn in place of Si at the grain boundaries of WSi2 (C11b)", "what_changes": "the boundary", "about": "These values are gathered from the members' own records, and the series may have further members that aren't given here. A pair of members is compared in the methods that have both. The methods disagree on it if two put it in opposite orders, each by more than any stated margin, and it's otherwise too close to tell if one is within that margin. Signs are counted likewise. A percentage is null where the mean size is within the margin. Agreement between methods doesn't show that they're right.", "quantities": [{"quantity": "segregation energy, in eV: the guest's lowest form at the boundary less its lowest in the bulk, so negative where it's bound", "methods_and_checks": [{"for": ["(211) twin boundary"], "about": "r²SCAN relaxations, from a learned potential's search, with the other methods as single points on those structures, scaled to their own lattices. They're at 0 K, with one guest in a small periodic cell. A guest is kept to its named sort of site, in the bulk too, though it may prefer another. In our tests on 6 cases in conducting compounds, twice the area moved the lowest segregation energy by 0.03 eV on average (3% of the mean size, and at most 0.05 eV), and the change in the work of separation by 0.02 eV on average (2% of the mean size, and at most 0.03 eV). Harder searches on other potentials found a form over 0.05 eV lower, in the bulk or at the boundary, in 1 of 20 random cases, and on the faces in 1 of 20. The wider cells were of NiAl, RuAl and TiN, the searches were in those, ZrN and TaN, and neither had a silicide or an antisite. The perfect crystal's energy, from which a segregation energy counts, is corrected to a cell of 432 sites, by a method's own change there, or else by that of r²SCAN (or RPBE, for RPBE+D4). In MoSi2 and WSi2 a defect's energy can converge slowly with the cell's size. So a weak binding's sign may differ at a lower coverage. Too few measurements could be compared to pass or fail our segregation energies in conducting compounds. Against the only one, a loosely measured free energy in NiAl, r²SCAN bound the guest too strongly, by 438% of the measured size."}, {"for": ["(112)[1-10] symmetric tilt boundary"], "about": "r²SCAN relaxations, from a learned potential's search, with the other methods as single points on those structures, scaled to their own lattices. They're at 0 K, with one guest in a small periodic cell. A guest is kept to its named sort of site, in the bulk too, though it may prefer another. In our tests on 6 cases in conducting compounds, twice the area moved the lowest segregation energy by 0.03 eV on average (3% of the mean size, and at most 0.05 eV), and the change in the work of separation by 0.02 eV on average (2% of the mean size, and at most 0.03 eV). Harder searches on other potentials found a form over 0.05 eV lower, in the bulk or at the boundary, in 1 of 20 random cases, and on the faces in 1 of 20. The wider cells were of NiAl, RuAl and TiN, the searches were in those, ZrN and TaN, and neither had a silicide or an antisite. In MoSi2 and WSi2 a defect's energy can converge slowly with the cell's size. So a weak binding's sign may differ at a lower coverage. For Si sites at this twin the two cells' errors mostly cancel, so the perfect crystal's usual cell is kept. Too few measurements could be compared to pass or fail our segregation energies in conducting compounds. Against the only one, a loosely measured free energy in NiAl, r²SCAN bound the guest too strongly, by 438% of the measured size."}], "members": [{"member": "(211) twin boundary", "r²SCAN": -1.15, "PBEsol": -1.11, "RPBE": -1.12}, {"member": "(112)[1-10] symmetric tilt boundary", "r²SCAN": -0.94, "PBEsol": -1.02, "RPBE": -1.0}], "agreement": {"margin": 0.05, "all methods": {"on_each_member's_sign": {"agree": 2, "disagree": 0}, "on_each_pair's_order": {"agree": 1, "disagree": 0}}, "PBEsol against r²SCAN": {"on_each_member's_sign": {"agree": 2, "disagree": 0}, "on_each_pair's_order": {"agree": 1, "disagree": 0}, "mean_difference": -0.02, "mean_absolute_difference_as_percent_of_the_mean_size": 5.7, "mean_absolute_difference_in_changes_between_members_as_percent_of_their_mean_size": 57.1}, "RPBE against r²SCAN": {"on_each_member's_sign": {"agree": 2, "disagree": 0}, "on_each_pair's_order": {"agree": 1, "disagree": 0}, "mean_difference": -0.015, "mean_absolute_difference_as_percent_of_the_mean_size": 4.3, "mean_absolute_difference_in_changes_between_members_as_percent_of_their_mean_size": 42.9}}}, {"quantity": "change in the ideal work of separation, in eV for each guest, when the boundary is parted into two free faces, with the guest in its lowest form on or just under either face", "methods_and_checks": ["r²SCAN relaxations, from a learned potential's search, with the other methods as single points on those structures, scaled to their own lattices. They're at 0 K, with one guest in a small periodic cell. A guest is kept to its named sort of site, in the bulk too, though it may prefer another. In our tests on 6 cases in conducting compounds, twice the area moved the lowest segregation energy by 0.03 eV on average (3% of the mean size, and at most 0.05 eV), and the change in the work of separation by 0.02 eV on average (2% of the mean size, and at most 0.03 eV). Harder searches on other potentials found a form over 0.05 eV lower, in the bulk or at the boundary, in 1 of 20 random cases, and on the faces in 1 of 20. The wider cells were of NiAl, RuAl and TiN, the searches were in those, ZrN and TaN, and neither had a silicide or an antisite. Too few measurements could be compared to pass or fail our changes to cohesion in conducting compounds. r²SCAN had the right sign for 0 of 2 guests that mechanical tests find to strengthen NiAl's boundaries, or for 2 of 2 with the guest left where the cut finds it. No other compound was checked."], "members": [{"member": "(211) twin boundary", "r²SCAN": -1.27, "PBEsol": -1.21, "RPBE": -1.27}, {"member": "(112)[1-10] symmetric tilt boundary", "r²SCAN": -1.48, "PBEsol": -1.33, "RPBE": -1.4}], "agreement": {"margin": 0.05, "all methods": {"on_each_member's_sign": {"agree": 2, "disagree": 0}, "on_each_pair's_order": {"agree": 1, "disagree": 0}}, "PBEsol against r²SCAN": {"on_each_member's_sign": {"agree": 2, "disagree": 0}, "on_each_pair's_order": {"agree": 1, "disagree": 0}, "mean_difference": 0.105, "mean_absolute_difference_as_percent_of_the_mean_size": 7.6, "mean_absolute_difference_in_changes_between_members_as_percent_of_their_mean_size": 42.9}, "RPBE against r²SCAN": {"on_each_member's_sign": {"agree": 2, "disagree": 0}, "on_each_pair's_order": {"agree": 1, "disagree": 0}, "mean_difference": 0.04, "mean_absolute_difference_as_percent_of_the_mean_size": 2.9, "mean_absolute_difference_in_changes_between_members_as_percent_of_their_mean_size": 38.1}}}]}